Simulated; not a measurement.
{"formula": "CaI2", "space_group": "P-3m1", "property": "relaxed structure and ground state", "method": {"name": "optB88-vdW", "program": "VASP 6.6.1", "in_general": "The crystal is relaxed with density functional theory in VASP, a plane-wave PAW code, using optB88-vdW, a nonlocal van der Waals functional, with spin. DFT starts from a learned potential's guess (PET-MAD or PET-OMat) where that lies near the starting structure, and from the starting structure too where the guess goes far. A few collinear magnetic orders are tried wherever a moment survives, and the relaxation keeps the starting symmetry unless such an order lowers it. All this is at 0 K, for perfectly ordered crystals, without zero-point energy, spin–orbit coupling or a Hubbard U. VASP gives the energies, forces and stresses, and our own optimiser moves the atoms and the cell, with the stress corrected for the finite cutoff.", "caveats": ["Spin–orbit coupling, which is left out, may narrow this gap. In our tests on 207 iodides, pooled over methods from PBE and r²SCAN to hybrids and G₀W₀, it took 0.2 eV off the gap in the median, and up to 0.5."]}, "structure": {"cell": {"a": 4.47, "c": 6.966}, "sites": [["Ca", "1a", 0, 0, 0], ["I", "2d", "1/3", "2/3", 0.2554]], "relaxed_in": "optB88-vdW", "starting_structure": "a calculated one from the Materials Project", "before_relaxation": {"space_group": "P-3m1", "cell": {"a": 4.529, "c": 7.21}, "sites": [["Ca", "1a", 0, 0, 0], ["I", "2d", "1/3", "2/3", 0.2443]]}}, "values": {"volume_Å3_per_atom": 40.17, "density_g_per_cm3": 4.05, "formation_energy_eV_per_atom": -1.719, "band_gap_eV": 3.42, "least_direct_gap_eV": 4.12, "magnetic_order": "none"}, "measured": ["Measured at an unlisted temperature: a = 4.480 Å and c = 6.960 Å (Wyckoff, Crystal Structures, volume 1, 1963; COD 9009097). The relaxed volume is 0.4% smaller. Only the cell is compared, since that entry's coordinates are uncertain."], "notes_on_the_results": {"notes": ["Relaxed CaI₂: space group P-3m1, 3 atoms in the primitive cell, 40.17 Å³ per atom, 4.05 g/cm³", "Neighbours: Ca has 6 I at 3.13 Å [CaI₆ octahedron]. I has 3 Ca at 3.13 Å.", "The strongest bonds, judged by their lengths, form layers, and the shortest contact between those is I–I at 4.27 Å.", "Formation energy: −1.719 eV per atom, from fcc Ca (space group Fm-3m) and solid I₂ (space group Cmce).", "Magnetism: no moments survive from a start with parallel spins.", "Band gap (optB88-vdW): 3.42 eV, indirect, from Γ to M. The least direct gap is 4.12 eV, at Γ. Spin–orbit coupling, which is left out, may narrow this gap. In our tests on 207 iodides, pooled over methods from PBE and r²SCAN to hybrids and G₀W₀, it took 0.2 eV off the gap in the median, and up to 0.5."]}, "run_times": {"this_calculation": ["VASP, optB88-vdW single point (3 atoms, 48 k-points, spin-polarised, light settings): 15 s on 16 vCPUs (AMD EPYC).", "The learned potential PET-OMat, finite-difference Hessian to precondition DFT's relaxation, 2 runs (3 atoms): 10 s each on 4 vCPUs (AMD EPYC).", "VASP, optB88-vdW relaxation, 2 runs (3 atoms): 53 s (240 k-points, 3 steps) and 76 s (48 k-points, 5 steps) on 16 vCPUs (Intel Xeon).", "VASP, optB88-vdW single point with band energies (3 atoms, 100 k-points, bands at 89 k-points): 31 s on 16 vCPUs (AMD EPYC).", "Together these used 48 vCPU-minutes."]}}